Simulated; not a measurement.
{"series": "Permittivity and gap: rutile TiO₂ with 1 Mg for Ti and 1 O vacancy in 8 formula units, in the lowest arrangement found, as a (hkl) film clamped to the lattice of MoO₂", "what_changes": "the film's plane", "about": "These values are gathered from the members' own records, and the series may have further members that aren't given here. A pair of members is compared in the methods that have both. The methods disagree on it if two put it in opposite orders, each by more than any stated margin, and it's otherwise too close to tell if one is within that margin. Signs are counted likewise. A percentage is null where the mean size is within the margin. Agreement between methods doesn't show that they're right.", "quantities": [{"quantity": "1000 over the static permittivity normal to the film", "methods_and_checks": ["DFT in VASP at 0 K, in small ordered cells, from structures that the learned potential PET-MAD proposed. Each functional has its own relaxations. A ferroelectric cell's permittivity is that of one frozen domain. So a dopant or strain that makes it more polar can lower it here, and yet raise it at room temperature, by bringing the Curie point nearer. No such permittivity has a check against measurements. Of the checks against measurements that bear on such cells, r²SCAN+rVV10 passed 1 and missed 4, as the members' records say. It missed the check of changes with doping and alloying. A doped cell is one arrangement in one shape of cell, either of which can decide the sign of a change. Undoped rutile TiO₂ is much too soft here. Its permittivity in r²SCAN+rVV10 is about 270 along a and 440 along c, against a measured 90 and 167 at room temperature, and 115 and 251 at 4 K (Samara and Peercy). So it probably turns polar too readily with strain or dopants. In PBEsol even the stress-free crystal distorts, by its vibration at (½, ½, ¼), which the real one doesn't."], "members": [{"member": "(101)", "note": "By formal charges, its ions' shifts give a polarisation in µC/cm² of 12.1 in r²SCAN+rVV10, 13.5 in PBEsol and 15.3 in the LDA. Since the film keeps the shear of its dopants' order, lengths in its plane differ by up to 1.1% in r²SCAN+rVV10 from those of an unsheared film on that electrode, whose permittivity could differ by tens of percent. Its own record lists a doubt.", "r²SCAN+rVV10": 12.7, "PBEsol": 9.5, "LDA": 9.8}, {"member": "(110)", "note": "By formal charges, its ions' shifts give a polarisation in µC/cm² of 12.6 in r²SCAN+rVV10, 13.4 in PBEsol and 13.5 in the LDA. Since the film keeps the shear of its dopants' order, lengths in its plane differ by up to 1.3% in r²SCAN+rVV10 from those of an unsheared film on that electrode, whose permittivity could differ by tens of percent. Its own record lists a doubt.", "r²SCAN+rVV10": 26.1, "PBEsol": 25.4, "LDA": 25.1}], "agreement": {"margin": 0.4, "all methods": {"on_each_member's_sign": {"agree": 2, "disagree": 0}, "on_each_pair's_order": {"agree": 1, "disagree": 0}}, "PBEsol against r²SCAN+rVV10": {"on_each_member's_sign": {"agree": 2, "disagree": 0}, "on_each_pair's_order": {"agree": 1, "disagree": 0}, "mean_difference": -1.95, "mean_absolute_difference_as_percent_of_the_mean_size": 10.1, "mean_absolute_difference_in_changes_between_members_as_percent_of_their_mean_size": 18.7}, "LDA against r²SCAN+rVV10": {"on_each_member's_sign": {"agree": 2, "disagree": 0}, "on_each_pair's_order": {"agree": 1, "disagree": 0}, "mean_difference": -1.95, "mean_absolute_difference_as_percent_of_the_mean_size": 10.1, "mean_absolute_difference_in_changes_between_members_as_percent_of_their_mean_size": 14.2}}}, {"quantity": "1000 over the mean static permittivity", "methods_and_checks": ["DFT in VASP at 0 K, in small ordered cells, from structures that the learned potential PET-MAD proposed. Each functional has its own relaxations. A ferroelectric cell's permittivity is that of one frozen domain. So a dopant or strain that makes it more polar can lower it here, and yet raise it at room temperature, by bringing the Curie point nearer. No such permittivity has a check against measurements. Of the checks against measurements that bear on such cells, r²SCAN+rVV10 passed 1 and missed 4, as the members' records say. It missed the check of changes with doping and alloying. A doped cell is one arrangement in one shape of cell, either of which can decide the sign of a change. Undoped rutile TiO₂ is much too soft here. Its permittivity in r²SCAN+rVV10 is about 270 along a and 440 along c, against a measured 90 and 167 at room temperature, and 115 and 251 at 4 K (Samara and Peercy). So it probably turns polar too readily with strain or dopants. In PBEsol even the stress-free crystal distorts, by its vibration at (½, ½, ¼), which the real one doesn't."], "members": [{"member": "(101)", "note": "By formal charges, its ions' shifts give a polarisation in µC/cm² of 12.1 in r²SCAN+rVV10, 13.5 in PBEsol and 15.3 in the LDA. Since the film keeps the shear of its dopants' order, lengths in its plane differ by up to 1.1% in r²SCAN+rVV10 from those of an unsheared film on that electrode, whose permittivity could differ by tens of percent. Its own record lists a doubt.", "r²SCAN+rVV10": 10.7, "PBEsol": 8.6, "LDA": 9.5}, {"member": "(110)", "note": "By formal charges, its ions' shifts give a polarisation in µC/cm² of 12.6 in r²SCAN+rVV10, 13.4 in PBEsol and 13.5 in the LDA. Since the film keeps the shear of its dopants' order, lengths in its plane differ by up to 1.3% in r²SCAN+rVV10 from those of an unsheared film on that electrode, whose permittivity could differ by tens of percent. Its own record lists a doubt.", "r²SCAN+rVV10": 23.7, "PBEsol": 21.9, "LDA": 21.6}], "agreement": {"margin": 0.4, "all methods": {"on_each_member's_sign": {"agree": 2, "disagree": 0}, "on_each_pair's_order": {"agree": 1, "disagree": 0}}, "PBEsol against r²SCAN+rVV10": {"on_each_member's_sign": {"agree": 2, "disagree": 0}, "on_each_pair's_order": {"agree": 1, "disagree": 0}, "mean_difference": -1.95, "mean_absolute_difference_as_percent_of_the_mean_size": 11.3, "mean_absolute_difference_in_changes_between_members_as_percent_of_their_mean_size": 2.3}, "LDA against r²SCAN+rVV10": {"on_each_member's_sign": {"agree": 2, "disagree": 0}, "on_each_pair's_order": {"agree": 1, "disagree": 0}, "mean_difference": -1.65, "mean_absolute_difference_as_percent_of_the_mean_size": 9.6, "mean_absolute_difference_in_changes_between_members_as_percent_of_their_mean_size": 6.9}}}, {"quantity": "the permittivity between fields of ±1 MV/cm normal to the film", "methods_and_checks": ["DFT in VASP at 0 K, in small ordered cells, from structures that the learned potential PET-MAD proposed. Each functional has its own relaxations. Of the checks against measurements that bear on such cells, r²SCAN+rVV10 passed none and missed 1, as the members' records say. A doped cell is one arrangement in one shape of cell, either of which can decide the sign of a change."], "members": [{"member": "(101)", "note": "Since the film keeps the shear of its dopants' order, lengths in its plane differ by up to 1.1% in r²SCAN+rVV10 from those of an unsheared film on that electrode, whose permittivity could differ by tens of percent. Its own record lists a doubt.", "r²SCAN+rVV10": 82.4, "PBEsol": 110.0, "LDA": 92.3}, {"member": "(110)", "note": "Since the film keeps the shear of its dopants' order, lengths in its plane differ by up to 1.3% in r²SCAN+rVV10 from those of an unsheared film on that electrode, whose permittivity could differ by tens of percent. Its own record lists a doubt.", "r²SCAN+rVV10": 38.4, "PBEsol": 39.6, "LDA": 39.7}], "agreement": {"margin": 2.5, "all methods": {"on_each_member's_sign": {"agree": 2, "disagree": 0}, "on_each_pair's_order": {"agree": 1, "disagree": 0}}, "PBEsol against r²SCAN+rVV10": {"on_each_member's_sign": {"agree": 2, "disagree": 0}, "on_each_pair's_order": {"agree": 1, "disagree": 0}, "mean_difference": 14.4, "mean_absolute_difference_as_percent_of_the_mean_size": 23.8, "mean_absolute_difference_in_changes_between_members_as_percent_of_their_mean_size": 60.0}, "LDA against r²SCAN+rVV10": {"on_each_member's_sign": {"agree": 2, "disagree": 0}, "on_each_pair's_order": {"agree": 1, "disagree": 0}, "mean_difference": 5.6, "mean_absolute_difference_as_percent_of_the_mean_size": 9.3, "mean_absolute_difference_in_changes_between_members_as_percent_of_their_mean_size": 19.5}}}, {"quantity": "the gap, in eV", "methods_and_checks": ["DFT in VASP at 0 K, in small ordered cells, from structures that the learned potential PET-MAD proposed. Each functional has its own relaxations, but for the hybrids and any G₀W₀, which are on the r²SCAN+rVV10 structures. Of the checks against measurements that bear on such cells, HSE06 passed 1 and missed none, as the members' records say. A doped cell is one arrangement in one shape of cell, either of which can decide the sign of a change."], "members": [{"member": "(101)", "note": "Since the film keeps the shear of its dopants' order, lengths in its plane differ by up to 1.1% in r²SCAN+rVV10 from those of an unsheared film on that electrode, whose permittivity could differ by tens of percent. Its own record lists a doubt.", "r²SCAN+rVV10": 2.65, "PBEsol": 2.29, "LDA": 2.23, "HSE06": 3.85, "dielectric-dependent hybrid": 3.81}, {"member": "(110)", "note": "Since the film keeps the shear of its dopants' order, lengths in its plane differ by up to 1.3% in r²SCAN+rVV10 from those of an unsheared film on that electrode, whose permittivity could differ by tens of percent. Its own record lists a doubt.", "r²SCAN+rVV10": 2.84, "PBEsol": 2.46, "LDA": 2.39, "HSE06": 4.04, "dielectric-dependent hybrid": 4.03}], "agreement": {"margin": 0.02, "all methods": {"on_each_member's_sign": {"agree": 2, "disagree": 0}, "on_each_pair's_order": {"agree": 1, "disagree": 0}}, "PBEsol against r²SCAN+rVV10": {"on_each_member's_sign": {"agree": 2, "disagree": 0}, "on_each_pair's_order": {"agree": 1, "disagree": 0}, "mean_difference": -0.37, "mean_absolute_difference_as_percent_of_the_mean_size": 13.5, "mean_absolute_difference_in_changes_between_members_as_percent_of_their_mean_size": 10.5}, "LDA against r²SCAN+rVV10": {"on_each_member's_sign": {"agree": 2, "disagree": 0}, "on_each_pair's_order": {"agree": 1, "disagree": 0}, "mean_difference": -0.435, "mean_absolute_difference_as_percent_of_the_mean_size": 15.8, "mean_absolute_difference_in_changes_between_members_as_percent_of_their_mean_size": 15.8}, "HSE06 against r²SCAN+rVV10": {"on_each_member's_sign": {"agree": 2, "disagree": 0}, "on_each_pair's_order": {"agree": 1, "disagree": 0}, "mean_difference": 1.2, "mean_absolute_difference_as_percent_of_the_mean_size": 43.7, "mean_absolute_difference_in_changes_between_members_as_percent_of_their_mean_size": 0.0}, "dielectric-dependent hybrid against r²SCAN+rVV10": {"on_each_member's_sign": {"agree": 2, "disagree": 0}, "on_each_pair's_order": {"agree": 1, "disagree": 0}, "mean_difference": 1.18, "mean_absolute_difference_as_percent_of_the_mean_size": 42.8, "mean_absolute_difference_in_changes_between_members_as_percent_of_their_mean_size": 15.8}}}]}